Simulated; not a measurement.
{"formula": "LaCr3Ti4O12", "space_group": "Im-3", "property": "magnetic ground state among collinear orders", "method": {"name": "r²SCAN+U (U = 1 eV on Cr and 1.4 eV on Ti)", "program": "dft", "known_error": "On oxides and halides with a U in our tests, it told rightly whether a magnet has a net moment or is an antiferromagnet in 158 of 184, missed measured ordered moments by 0.3 μB on average, and gave an order to 10 of 11 that really have none. Its competing phases and elements may have used any of our builds. Put on one zero, their energies agreed within 0.13 meV per atom in nine of ten, but about one magnetic run in fifty ended in another state."}, "notes": ["The moments are spins alone, and a site's is that within a sphere whose radius is about 0.4 of its atom's shortest bond.", "The polarisation is averaged over about 0.1 eV."], "caution": "Some of these results are doubtful; see the notes after them.", "structure": {"cell": {"a": 7.544}, "sites": [["La", "2a", 0, 0, 0], ["Cr", "6b", 0, 0.5, 0.5], ["Ti", "8c", 0.25, 0.25, 0.25], ["O", "24g", 0, 0.1822, 0.2989]], "relaxed_in": "r²SCAN+U (U = 1 eV on Cr and 1.4 eV on Ti)", "starting_structure": "a calculated one from the Open Quantum Materials Database"}, "values": {"magnetic_order": "ferromagnetic", "kind_of_order_is_decided_in_this_method": false, "net_moment_μB_per_formula_unit": 13.0, "magnetisation_T": 0.71, "site_moments_μB": {"La": 0.04, "Cr": 3.1, "Ti": 0.23}, "spin_polarisation_at_fermi_level_percent": 100, "whole_band_gap_of_the_insulating_spin_eV": 3.58, "list_of_orders": [{"order": "parallel spins", "energy_meV_per_magnetic_atom": 0}, {"order": "spins opposed in 2/3 of the Cr–Cr pairs at 3.77 Å", "energy_meV_per_magnetic_atom": 3.9}, {"order": "spins opposed in all of the Cr–Cr pairs at 3.77 Å", "energy_meV_per_magnetic_atom": 4.4}, {"order": "spins opposed in 1/3 of the Cr–Cr pairs at 3.77 Å", "energy_meV_per_magnetic_atom": 6.7}]}, "ground_state": {"method": "r²SCAN+U", "program": "dft", "energy_above_hull_meV_per_atom": 29}, "notes_on_the_results": {"notes": ["By their coarse meshes of k-points, the list's energies can be several meV off.", "The lowest calculated mixture of competing phases rests on the fitted energy of Cr, with which that metal's compounds are usually off by 0.1 eV for each of its atoms, and seldom by over 0.3. Alloys and other metal-rich compounds of Cr are left out in r²SCAN+U, and one of them might lower the mixture.", "The magnetic order is undecided, since the lowest states are too close to rank with confidence. One of them has a net moment of 5.0 μB per formula unit, and the values are for another. The pairs that O bridges at over 140° are Ti–O–Ti at 3.77 Å (143°).", "This is the lowest state found from four collinear starts. The list's distances and energies, per Cr, are from rougher runs with fewer k-points, on the structure relaxed from parallel spins. With the two compared states relaxed and with the full k-points, the best other state lies 3.1 meV per Cr higher.", "The electrons with a U may settle in several states, and this is the lowest that a search found in this cell.", "It is a half-metal, with its gap in the minority spin.", "The crystal comes out as a metal with its U, which suits insulators: a U favours moments, and an order of charges or orbitals that would open a gap can be missed."]}}